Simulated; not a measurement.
{"formula": "Y7Au3", "space_group": "P6_3mc", "property": "Mössbauer parameters", "of": {"nucleus": "197Au"}, "method": {"name": "r²SCAN", "program": "dft", "known_error": "Those of linear gold(I) were 11 to 38% too small, and those of square-planar gold(III) up to 1.9 mm/s off, most of all where the measured one is near zero. These runs use the DFT code's usual PAW data, as the ground state did."}, "notes": ["The hyperfine field rests on the calculated magnetic order, leaves out its orbital and dipolar parts, which can be as large, and isn't given as a value. It has hardly been tested at this nucleus, and may be several times off.", "Spin–orbit coupling is left out, which can move the gradients at and beside Au. In our tests it moved some heavy elements' by next to nothing, and Bi's in Bi₂Se₃ by over half.", "The gradients are those of the magnetic state, whose order, uneven filling of the orbitals or slight distortion can give a site a gradient or an asymmetry that the structure's symmetry forbids.", "The line was fitted to shifts from −1.47 to +2.45 mm/s, so one outside that range may be further off.", "The remaining notes are on the crystal's structure and ground state.", "r²SCAN can give a metal moments that are too large, or that the real one lacks, and can choose the wrong order."], "structure": {"cell": {"a": 10.074, "c": 6.424}, "sites": [["Y", "2b", "1/3", "2/3", 0], ["Y", "6c", 0.1283, 0.8717, 0.1779], ["Y", "6c", 0.4617, 0.5383, 0.4877], ["Au", "6c", 0.1904, 0.8096, 0.7526]], "relaxed_in": "r²SCAN", "starting_structure": "a calculated one from the Alexandria database"}, "values": {"sites": {"Au": {"isomer_shift_mm_per_s": null, "quadrupole_splitting_mm_per_s": 4.22, "Vzz_1e21_V_per_m2": 38.9, "asymmetry": 0.36, "Vzz_axis": "at 48° to its shortest bond (to Y)", "contact_hyperfine_field_T": null}}}, "ground_state": {"method": "r²SCAN", "program": "dft", "energy_above_hull_meV_per_atom": 41, "magnetic_order": "ferromagnetic"}, "notes_on_the_results": {"notes": ["The parameters are for atoms at rest. Velocities are for the γ ray of 77.3 keV. The splitting has the sign of eQVzz, for the ground level's tabulated quadrupole moment Q of +547 mb (Stone, IAEA, INDC(NDS)-0833, 2021).", "At Au the isomer shift comes out as +7.34 mm/s.", "At Au the calculation gives a contact hyperfine field of +0.5 T, counted as positive along the crystal's net spin moment.", "By Löwdin's projections in the DFT code, Au's d orbitals hold 9.53 electrons, and dxy + dx²−y² − (dxz + dyz)/2 − dz² is +0.01, with z along the axis of Vzz. These counts move charge from anions to cations, so they compare only between sites with like neighbours, and to about 0.03 electron. A positive imbalance makes Vzz more positive, but uneven p orbitals, which aren't counted, often outweigh it.", "The isomer shift is against a source in Pt, from the density at the nucleus by a straight line that is fitted to the measured shifts of 12 sites. It misses those by nearly a fifth of their range, so the shift isn't given as a value."]}, "run_times": {"this_property": ["r²SCAN single point with electric field gradients (20 atoms, 490 k-points, spin-polarised): 3.9 min on 16 vCPUs (Intel Xeon).", "r²SCAN single point with electric field gradients on a coarser k-mesh as a check (20 atoms, 200 k-points, spin-polarised): 12 min on 4 vCPUs (Intel Xeon).", "r²SCAN single point (20 atoms, 200 k-points, spin-polarised): 2.2 min on 16 vCPUs (AMD EPYC).", "Together these used 2.4 vCPU-hours."]}}